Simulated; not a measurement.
{"material": "Nb(110) on Ti-ended PbTiO₃(100) (tetragonal perovskite structure)", "family": "metal films on ceramics with which they would react", "design": {"metal": "Nb(110)", "substrate": "PbTiO3(100):Ti"}, "interface": "Nb(110) on Ti-ended PbTiO₃(100) (tetragonal perovskite structure)", "metal_structure": "bcc", "model": "A clean film on a clean face, at 0 K. It is strained to a common cell with at least six of its atoms to a layer, and never to a smaller one or a multiple of that, even where the two lattices match, so it usually meets the face at many different sites. The work of adhesion is the work to part them, or twice the metal's surface energy if that is less. The contact angle follows from it by the Young–Dupré equation.", "method": "r²SCAN+rVV10 with PAW at 450 eV, in the DFT code. The learned potential PET-MAD searched for the face's reconstruction and the film's placing, and DFT relaxed the lowest that it found, with the ceramic's lower half held and the film's outer layers rigid. There is no dipole correction. Each material's crystal and surface energy, and an insulator's band edges, were calculated once beforehand, and aren't among this design's timed runs.", "check_against_measurements": {"summary": "This method failed its check. On 45 pairs that would react, changes in the work of adhesion were 1.3 J/m² from those of liquid drops, mostly read at second hand, where 0.45 was allowed and predicting none gives 0.94. Under half of the large changes had the right sign. The drops' works were divided by 0.78, for temperature. A real drop lies on the products of its reaction, while this film lies on the unreacted crystal. The angle was not scored, and the height and any barrier are unchecked.", "properties": {}}, "known_limit": "The work to part is the strained film's, while the metal's surface energy is the unstrained one. The contact angle, the cap on the work of adhesion and any interface energy therefore mix the two, and may be biased where the strain changes the film's area by over 5%, as it does in this cell. The size of that bias wasn't calculated.", "warnings": ["This face's ending names its highest atoms, or an ionic crystal's highest cation, which needn't make up its whole outer plane.", "A barrier below about 1 eV may be no barrier at all, since r²SCAN's Fermi level stops near its own conduction edge, which lies up to 0.8 eV below HSE06's.", "There is no Hubbard U, and no spin unless the metal is a magnet, so electrons that pass to the oxide's cations are poorly described.", "There is no spin–orbit coupling, which weakens the bonds of metallic bismuth, and lowers the conduction edge of a compound of lead or bismuth."], "work_of_adhesion_J_per_m2": 2.35, "work_to_part_J_per_m2": 2.35, "work_to_part_before_sides_relax_J_per_m2": 3.58, "work_to_part_by_PET_MAD_J_per_m2": 2.08, "given_back_as_sides_relax_J_per_m2": {"film": 0.15, "ceramic": 1.08}, "contact_angle_degrees": 93, "metal_surface_energy_J_per_m2": 2.48, "ceramic_surface_energy_mean_of_both_faces_J_per_m2": 1.07, "first_layer_above_highest_ceramic_atom_angstrom": 1.69, "first_layer_to_nearest_ceramic_atom": {"Nb–Ti": {"least_angstrom": 2.61, "mean_angstrom": 2.86, "film_atoms": 9, "film_atoms_near_the_least": 5, "near_means_within_angstrom": 0.35}, "Nb–O": {"least_angstrom": 2.06, "mean_angstrom": 2.22, "film_atoms": 9, "film_atoms_near_the_least": 8, "near_means_within_angstrom": 0.35}, "Nb–Pb": {"least_angstrom": 4.23, "mean_angstrom": 4.51, "film_atoms": 9, "film_atoms_near_the_least": 5, "near_means_within_angstrom": 0.35}}, "in_the_top_angstrom_of_a_cell_of_the_bare_face": "2 O and 1 Ti", "area_angstrom2": 65.3, "film_principal_strains": [-0.0154, -0.0401], "angle_as_laid_between_film_shortest_in_plane_bond_and_face_shortest_repeat_degrees": 19.9, "k_mesh": [3, 3, 1], "electron_barrier_with_HSE06_edges_eV": 0.2, "ceramic_HSE06_gap_on_its_mesh_eV": 2.93, "barrier_range_over_the_middle_atoms_eV": 0.31, "barrier_definition": "The bulk's HSE06 conduction edge, lined up on the electrostatic potential at the slab's middle atoms, less the slab's r²SCAN+rVV10 Fermi level. The range is the span of those atoms' line-ups. That span is between single sites of a thin, relaxed slab, and isn't the mean's error. In 173 test designs the innermost atoms alone moved the mean by at most about 0.25 eV.", "bulk_HSE06_and_r2SCAN_edges_seconds_on_16_CPUs": 9, "crystals": ["PbTiO₃ is indexed in P4mm, with a = 3.874 Å, c = 4.215 Å, as DFT relaxed it. It started from the Crystallography Open Database's entry 2107521, which PET-MAD relaxed first."], "structure_relaxed_by_PET_MAD": {"cell_angstrom": [[7.749, 0.0, 0.0], [0.0, 8.43, 0.0], [0.0, 0.0, 30.228]], "elements": ["Ti", "Ti", "Ti", "Ti", "O", "O", "O", "O", "O", "O", "O", "O", "Pb", "Pb", "Pb", "Pb", "O", "O", "O", "O", "Ti", "Ti", "Ti", "Ti", "O", "O", "O", "O", "O", "O", "O", "O", "Pb", "Pb", "Pb", "Pb", "O", "O", "O", "O", "Ti", "Ti", "Ti", "Ti", "O", "O", "O", "O", "O", "O", "O", "O", "Pb", "Pb", "Pb", "Pb", "O", "O", "O", "O", "Nb", "Nb", "Nb", "Nb", "Nb", "Nb", "Nb", "Nb", "Nb", "Nb", "Nb", "Nb", "Nb", "Nb", "Nb", "Nb", "Nb", "Nb", "Nb", "Nb", "Nb", "Nb", "Nb", "Nb", "Nb", "Nb", "Nb", "Nb", "Nb", "Nb", "Nb", "Nb", "Nb", "Nb", "Nb", "Nb"], "positions_angstrom": [[1.746, 6.681, 15.169], [2.052, 2.062, 15.194], [5.83, 6.281, 15.252], [6.004, 2.427, 15.092], [1.436, 4.916, 15.685], [2.383, 0.214, 15.308], [6.23, 4.442, 15.488], [5.308, 0.733, 15.32], [7.63, 7.189, 15.281], [7.849, 2.088, 15.26], [3.956, 6.306, 15.772], [3.692, 2.995, 15.708], [-0.119, 0.028, 13.14], [0.154, 4.272, 13.064], [3.974, 0.039, 13.241], [3.819, 4.243, 13.174], [1.988, 6.784, 13.238], [2.006, 2.667, 13.257], [5.735, 6.832, 13.295], [5.735, 2.687, 13.198], [1.957, 6.528, 11.27], [1.953, 2.243, 11.244], [5.793, 6.472, 11.249], [5.801, 2.301, 11.251], [1.915, 4.726, 11.338], [1.935, 0.476, 11.291], [5.827, 4.702, 11.298], [5.811, 0.513, 11.332], [-0.015, 6.845, 11.344], [0.014, 2.634, 11.338], [3.882, 6.814, 11.266], [3.866, 2.661, 11.283], [0.0, 8.407, 9.332], [0.0, 4.192, 9.332], [3.874, 8.407, 9.332], [3.874, 4.192, 9.332], [1.937, 6.824, 9.332], [1.937, 2.609, 9.332], [5.812, 6.824, 9.332], [5.812, 2.609, 9.332], [1.937, 6.447, 7.343], [1.937, 2.232, 7.343], [5.811, 6.447, 7.343], [5.811, 2.232, 7.343], [1.939, 4.669, 7.339], [1.939, 0.454, 7.339], [5.813, 4.669, 7.339], [5.813, 0.454, 7.339], [0.0, 6.845, 7.377], [0.0, 2.63, 7.377], [3.875, 6.845, 7.377], [3.875, 2.63, 7.377], [7.746, 8.214, 5.5], [7.746, 3.999, 5.5], [3.871, 8.214, 5.5], [3.871, 3.999, 5.5], [1.937, 6.834, 5.501], [1.937, 2.619, 5.501], [5.812, 6.834, 5.501], [5.812, 2.619, 5.501], [7.77, 10.329, 17.435], [5.152, 9.321, 17.356], [10.228, 8.48, 17.419], [7.727, 13.12, 17.284], [5.133, 12.146, 17.376], [10.369, 11.225, 17.682], [7.648, 7.472, 17.421], [5.041, 15.073, 17.748], [10.302, 14.086, 17.52], [8.989, 9.373, 19.947], [6.424, 8.459, 19.952], [3.815, 7.516, 19.978], [8.958, 12.208, 19.934], [6.41, 11.249, 19.87], [3.843, 10.297, 19.954], [8.978, 14.991, 19.905], [6.45, 14.028, 19.932], [3.837, 13.112, 19.933], [7.701, 10.314, 22.398], [5.118, 9.377, 22.398], [10.284, 8.44, 22.398], [7.701, 13.124, 22.398], [5.118, 12.187, 22.398], [10.284, 11.25, 22.398], [7.701, 7.504, 22.398], [5.118, 14.997, 22.398], [10.284, 14.06, 22.398], [8.993, 9.377, 24.728], [6.41, 8.44, 24.728], [3.827, 7.504, 24.728], [8.993, 12.187, 24.728], [6.41, 11.25, 24.728], [3.827, 10.314, 24.728], [8.993, 14.997, 24.728], [6.41, 14.06, 24.728], [3.827, 13.124, 24.728]]}, "structure_relaxed_by_DFT": {"cell_angstrom": [[7.749, 0.0, 0.0], [0.0, 8.43, 0.0], [0.0, 0.0, 30.228]], "elements": ["Ti", "Ti", "Ti", "Ti", "O", "O", "O", "O", "O", "O", "O", "O", "Pb", "Pb", "Pb", "Pb", "O", "O", "O", "O", "Ti", "Ti", "Ti", "Ti", "O", "O", "O", "O", "O", "O", "O", "O", "Pb", "Pb", "Pb", "Pb", "O", "O", "O", "O", "Ti", "Ti", "Ti", "Ti", "O", "O", "O", "O", "O", "O", "O", "O", "Pb", "Pb", "Pb", "Pb", "O", "O", "O", "O", "Nb", "Nb", "Nb", "Nb", "Nb", "Nb", "Nb", "Nb", "Nb", "Nb", "Nb", "Nb", "Nb", "Nb", "Nb", "Nb", "Nb", "Nb", "Nb", "Nb", "Nb", "Nb", "Nb", "Nb", "Nb", "Nb", "Nb", "Nb", "Nb", "Nb", "Nb", "Nb", "Nb", "Nb", "Nb", "Nb"], "positions_angstrom": [[1.883, 6.577, 15.15], [2.033, 2.02, 15.139], [5.833, 6.259, 15.218], [5.976, 2.409, 15.063], [1.481, 4.821, 15.736], [2.263, 0.17, 15.25], [6.212, 4.426, 15.418], [5.355, 0.682, 15.276], [7.66, 7.018, 15.259], [7.84, 2.096, 15.208], [3.884, 6.329, 15.588], [3.761, 2.96, 15.567], [-0.077, -0.043, 13.198], [0.106, 4.241, 13.064], [3.959, -0.003, 13.206], [3.828, 4.212, 13.23], [1.984, 6.758, 13.21], [2.011, 2.654, 13.234], [5.739, 6.813, 13.267], [5.749, 2.695, 13.171], [1.95, 6.497, 11.263], [1.956, 2.246, 11.25], [5.799, 6.47, 11.258], [5.799, 2.284, 11.248], [1.903, 4.699, 11.298], [1.942, 0.474, 11.291], [5.845, 4.695, 11.282], [5.801, 0.495, 11.329], [-0.011, 6.84, 11.321], [0.01, 2.625, 11.316], [3.879, 6.814, 11.247], [3.87, 2.652, 11.262], [0.0, 8.407, 9.332], [0.0, 4.192, 9.332], [3.874, 8.407, 9.332], [3.874, 4.192, 9.332], [1.937, 6.824, 9.332], [1.937, 2.609, 9.332], [5.812, 6.824, 9.332], [5.812, 2.609, 9.332], [1.937, 6.447, 7.343], [1.937, 2.232, 7.343], [5.811, 6.447, 7.343], [5.811, 2.232, 7.343], [1.939, 4.669, 7.339], [1.939, 0.454, 7.339], [5.813, 4.669, 7.339], [5.813, 0.454, 7.339], [0.0, 6.845, 7.377], [0.0, 2.63, 7.377], [3.875, 6.845, 7.377], [3.875, 2.63, 7.377], [7.746, 8.214, 5.5], [7.746, 3.999, 5.5], [3.871, 8.214, 5.5], [3.871, 3.999, 5.5], [1.937, 6.834, 5.501], [1.937, 2.619, 5.501], [5.812, 6.834, 5.501], [5.812, 2.619, 5.501], [7.758, 10.361, 17.404], [5.107, 9.336, 17.308], [10.203, 8.458, 17.363], [7.72, 13.125, 17.269], [5.122, 12.166, 17.345], [10.349, 11.264, 17.553], [7.63, 7.452, 17.371], [5.035, 15.079, 17.692], [10.33, 14.046, 17.532], [8.972, 9.377, 19.866], [6.419, 8.484, 19.882], [3.829, 7.536, 19.91], [8.959, 12.202, 19.877], [6.403, 11.265, 19.807], [3.812, 10.3, 19.853], [8.976, 14.998, 19.852], [6.427, 14.054, 19.875], [3.831, 13.112, 19.878], [7.693, 10.323, 22.28], [5.11, 9.387, 22.28], [10.276, 8.45, 22.28], [7.693, 13.133, 22.28], [5.11, 12.197, 22.28], [10.276, 11.26, 22.28], [7.693, 7.513, 22.28], [5.11, 15.006, 22.28], [10.276, 14.07, 22.28], [8.985, 9.387, 24.611], [6.402, 8.45, 24.611], [3.819, 7.513, 24.611], [8.985, 12.197, 24.611], [6.402, 11.26, 24.611], [3.819, 10.323, 24.611], [8.985, 15.007, 24.611], [6.402, 14.07, 24.611], [3.819, 13.133, 24.611]]}, "notes_on_the_results": {"warnings": ["The ceramic's top, from which the height is taken, is at its highest O, and 0.52 Å above the bare face's. Of the atoms in its outer 1 Å, 6 of 8 O have risen by 0.18 to 0.67 Å and 3 of 4 Ti have risen by 0.12 to 0.20 Å. The rest have kept their heights within 0.1 Å.", "The ceramic itself would cleave for less than the work of adhesion, at 2.14 J/m².", "By PET-MAD's energies of known phases, these two would react, by 0.30 eV an atom. This is their contact before any new phase has grown."]}, "run_times": ["search of a film's placings with PET-MAD (96 atoms): 86 s on 16 vCPUs (AMD EPYC).", "r²SCAN+rVV10 relaxation of a slab, 5 runs (36 to 96 atoms): 33 to 550 s each on 16 vCPUs (AMD EPYC, Intel Xeon).", "r²SCAN+rVV10 levels of a slab (96 atoms): 53 s on 16 vCPUs (AMD EPYC)."]}